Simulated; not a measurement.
{"formula": "TlCaErBr6", "space_group": "P-31c", "property": "relaxed structure and formation energy", "method": {"name": "r²SCAN+rVV10", "program": "our DFT code"}, "notes": ["A learned potential took the relaxation's first steps, and DFT finished it. No distortion of lower symmetry was looked for, except any that an order of spins or orbitals brings, so the crystal may be unstable against one.", "The values with spin–orbit coupling rest on a further run, with no atom moved. All the others leave it out. In our tests on six compounds, our DFT code and VASP differed by 0.01 eV per atom on average in the coupling's effect on the formation energy.", "The hull is built from a list of measured and predicted phases of these elements, in the same method. Most of those were relaxed by a learned potential and then loosely by DFT, which in a few left the potential's cell as it was.", "Our list of phases has no other structure of this formula, so none was compared.", "Er is calculated as trivalent, with its 4f electrons held in the core, so their moment and levels are left out. Its PAW file is pslibrary's, regenerated with an added f projector that was set by agreement with VASP.", "Holding 4f in the core leaves false steps in formation energy from one lanthanide to the next. The energy above the hull mostly cancels these steps. A frozen 4f shell overstates the lanthanides' contraction. In our r²SCAN tests against measured cells, insulators' volumes were typically 2% too large with Pr or Nd and 1 to 2% too small with Dy to Tm, against 0.5% too large with Y, La or Lu.", "The gap in r²SCAN+rVV10 is usually too narrow, but the 4f levels that are left out, above all Pr's and Tb's, can really lie inside a wide gap, and make the real one narrower still.", "With spin–orbit coupling a gap in r²SCAN+rVV10 is usually too narrow, so it needn't be nearer the real one than the gap without.", "Its values with spin–orbit coupling are our DFT code's without it, plus the changes that VASP finds in r²SCAN, since our DFT code can't add it with our PAW files that hold 4f electrons in the core."], "values": {"formation_energy_eV_per_atom": -1.918, "energy_above_hull_meV_per_atom": 19, "band_gap_eV": 4.07, "gap_is_direct": false, "least_direct_gap_eV": 4.29, "density_g_per_cm3": 4.66, "volume_Å3_per_atom": 35.32, "magnetic_order_without_4f_moments": "none", "formation_energy_with_spin_orbit_eV_per_atom": -1.897, "band_gap_with_spin_orbit_eV": 3.86, "least_direct_gap_with_spin_orbit_eV": 3.91, "dimensions_of_bonding": 3, "is_polar": false, "nearest_neighbours_Å": {"Er–Br": 2.77, "Ca–Br": 2.88, "Tl–Br": 3.27}, "neighbours": {"Tl": "6 Br at 3.27 Å [TlBr₆ octahedron]", "Ca": "6 Br at 2.88 Å [CaBr₆ octahedron, angles 81 to 97°]", "Er": "6 Br at 2.77 Å [ErBr₆ octahedron, angles 85 to 97°]", "Br": "1 Er at 2.77 Å, 1 Ca at 2.88 Å and 1 Tl at 3.27 Å"}, "lowest_mixture_of_other_formulas": [{"formula": "TlCaBr3", "space_group": "Cmcm", "share_of_atoms": 0.556, "formation_energy_eV_per_atom": -1.785, "structure_is_from": "the Materials Project"}, {"formula": "ErBr3", "space_group": "C2/m", "share_of_atoms": 0.444, "formation_energy_eV_per_atom": -2.126, "structure_is_by_analogy": true}], "energy_above_that_mixture_meV_per_atom": 19}, "structure": {"cell": {"a": 7.331, "c": 13.657}, "sites": [["Tl", "2b", 0, 0, 0], ["Ca", "2c", "1/3", "2/3", 0.25], ["Er", "2d", "2/3", "1/3", 0.25], ["Br", "12i", 0.0117, 0.378, 0.6317]], "relaxed_in": "r²SCAN+rVV10", "before_relaxation": {"source": "a calculated one from the Alexandria database", "space_group": "P-31c", "cell": {"a": 7.423, "c": 14.406}, "sites": [["Tl", "2b", 0, 0, 0], ["Ca", "2c", "1/3", "2/3", 0.25], ["Er", "2d", "2/3", "1/3", 0.25], ["Br", "12i", 0.0125, 0.3758, 0.6378]]}}, "notes_on_the_results": {"notes": ["Through its 6 Br, Tl shares corners with 6 Ca and 6 Er. Through its 6 Br, Ca shares edges with 3 Er, and corners with 6 Tl. Through its 6 Br, Er shares edges with 3 Ca, and corners with 6 Tl.", "The formation energy is relative to hcp Tl, fcc Ca, hcp Er (taken without spin, though weak 5d moments would lower that metal by about 20 meV per atom in r²SCAN with 4f frozen) and solid Br₂.", "No moments survive from a start with parallel spins.", "The band gap is indirect, from Γ to M. The least direct gap lies at Γ.", "In VASP's r²SCAN, the gap with spin–orbit coupling is 3.91 eV, against 4.12 eV without it. Its band edges weren't searched for again with spin–orbit coupling, so its gap with that may be too wide."], "on_the_method": {"known_error": "On compounds with a large volume per atom in our tests, it missed measured formation enthalpies by 0.06 eV per atom and volumes by 1.7% on average. Its competing phases and elements may have used any of our builds. Put on one zero, their energies agreed within 0.13 meV per atom in nine of ten, but about one magnetic run in fifty ended in another state."}}, "run_times": {"relaxation_and_ground_state": ["The learned potential PET-OMat, first guess at the structure, which DFT may not use (18 atoms): 10 s on 4 vCPUs (AMD EPYC).", "Our DFT code, r²SCAN+rVV10 single point (18 atoms, 18 k-points, spin-polarised): 36 s on 4 vCPUs (Intel Xeon).", "Our DFT code, r²SCAN+rVV10 relaxation, 2 runs (18 atoms): 10 s (75 k-points, 2 steps) and 16 s (18 k-points, 7 steps) on 16 vCPUs (Intel Xeon).", "Our DFT code, r²SCAN+rVV10 single point with band energies, 2 runs (18 atoms, 32 k-points): 7 s (bands at 29 k-points) and 8 s (bands at 9 k-points) on 16 vCPUs."]}}